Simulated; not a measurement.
{"formula": "Ca2AlTiO6", "space_group": "C2/m", "property": "relaxed structure and formation energy", "method": {"name": "r²SCAN", "program": "dft", "known_error": "On oxides and halides in our tests, it missed measured formation enthalpies by 0.07 eV per atom and volumes by 1% on average. Its competing phases and elements may have used any of our builds. Put on one zero, their energies agreed within 0.13 meV per atom in nine of ten, but about one magnetic run in fifty ended in another state."}, "notes": ["A learned potential took the relaxation's first steps, and DFT finished it. No distortion of lower symmetry was looked for, except any that an order of spins or orbitals brings, so the crystal may be unstable against one.", "The hull is built from a list of measured and predicted phases of these elements, in the same method. Most of those were relaxed by a learned potential and then loosely by DFT, which in a few left the potential's cell as it was.", "In our tests the cohesive energies of 22 transition metals missed by 0.4 eV per atom on average, and a compound carries its elements' errors in proportion.", "The states at the Fermi level are averaged over about 0.1 eV.", "A label such as O1 counts that element's sites, in the structure's order.", "The formation energy is relative to fcc Ca, fcc Al, ω-Ti (lower in r²SCAN than its usual form) and O₂ molecules.", "Our list of phases has no other structure of this formula, so none was compared.", "r²SCAN can give a metal moments that are too large, or that the real one lacks, and can choose the wrong order."], "caution": "Some of these results are doubtful; see the notes after them.", "values": {"formation_energy_eV_per_atom": -3.137, "energy_above_hull_meV_per_atom": 81, "cohesive_energy_eV_per_atom": 6.09, "band_gap_eV": 0.0, "states_at_fermi_level_per_eV_per_atom": 0.38, "unenhanced_sommerfeld_coefficient_mJ_per_K2_per_mol_of_atoms": 0.89, "density_g_per_cm3": 3.87, "volume_Å3_per_atom": 10.77, "magnetic_order": "ferromagnetic", "kind_of_order_is_decided_in_this_method": true, "net_moment_μB_per_formula_unit": 1.0, "dimensions_of_bonding": 3, "is_polar": false, "nearest_neighbours_Å": {"Al–O": 1.87, "Ti–O": 1.93, "Ca–O": 2.39}, "neighbours": {"Ca": "11 O at 2.39 to 2.85 Å [1 more O at 2.97 Å]", "Al": "6 O (4 at 1.87 and 2 at 1.88 Å) [AlO₆ octahedron]", "Ti": "6 O (4 at 1.93 and 2 at 1.94 Å) [TiO₆ octahedron]", "O1": "1 Al at 1.88 Å, 1 Ti at 1.94 Å (Al–O–Ti 161°) and 3 Ca (1 at 2.39 and 2 at 2.69 Å)", "O2": "1 Al at 1.87 Å, 1 Ti at 1.93 Å (Al–O–Ti 166°) and 4 Ca (2 at 2.50, 1 at 2.84 and 1 at 2.85 Å)"}, "shortest_distances_of_other_pairs_Å": {"Ca–Al": 3.25, "Ca–Ti": 3.25, "Ca–Ca": 3.75, "Al–Ti": 3.77}, "lowest_mixture_of_other_formulas": [{"formula": "Ca3Al2TiO8", "space_group": "P2_1", "share_of_atoms": 0.7, "formation_energy_eV_per_atom": -3.364, "structure_is_by_analogy": true}, {"formula": "CaTiO3", "space_group": "Pnma", "share_of_atoms": 0.25, "formation_energy_eV_per_atom": -3.447, "structure_is_from": "the Materials Project"}, {"formula": "O2", "space_group": "C2/m", "share_of_atoms": 0.05, "formation_energy_eV_per_atom": -0.028, "structure_is_from": "the Materials Project"}], "energy_above_that_mixture_meV_per_atom": 81}, "structure": {"cell": {"a": 9.235, "b": 5.338, "c": 5.355, "beta": 125.32}, "sites": [["Ca", "4i", 0.2507, 0, 0.7551], ["Al", "2a", 0, 0, 0], ["Ti", "2d", 0, 0.5, 0.5], ["O", "4i", 0.2462, 0, 0.3046], ["O", "8j", 0.0303, 0.2462, 0.7845]], "relaxed_in": "r²SCAN", "before_relaxation": {"source": "a calculated one from the Alexandria database", "space_group": "C2/m", "cell": {"a": 9.326, "b": 5.389, "c": 5.402, "beta": 125.29}, "sites": [["Ca", "4i", 0.2507, 0, 0.7553], ["Al", "2a", 0, 0, 0], ["Ti", "2d", 0, 0.5, 0.5], ["O", "4i", 0.2462, 0, 0.307], ["O", "8j", 0.0314, 0.2461, 0.7856]]}}, "notes_on_the_results": {"notes": ["Through its 11 O, Ca shares faces with 4 Ca, 3 Al and 3 Ti, edges with 2 Ca, 1 Al and 1 Ti, and corners with 10 Ca. Through its 6 O, Al shares faces with 6 Ca, edges with 2 Ca, and corners with 6 Ti. Through its 6 O, Ti shares faces with 6 Ca, edges with 2 Ca, and corners with 6 Al.", "The crystal's carriers and moments are those of holes in its anions' p bands. A functional without exact exchange spreads such holes too far, and so can a hybrid on the same symmetric structure. A real crystal would probably trap them, on single anions or in bonds between two, and not be a magnetic metal."]}, "run_times": {"relaxation_and_ground_state": ["The learned potential PET-MAD, first guess at the structure, which DFT may not use (10 atoms): 15 s on 4 vCPUs (AMD EPYC).", "r²SCAN single point, 6 runs (10 atoms): from 7 s (6×6×6 k-mesh, light settings) to 43 s (6×6×6 k-mesh, spin-polarised, light settings) on 4 vCPUs, summing to 1.8 min.", "r²SCAN single point, 4 runs: from 6 s (10 atoms, 9×9×9 k-mesh) to 15 s (10 atoms, 6×6×6 k-mesh, spin-polarised, light settings) on 16 vCPUs, summing to 43 s.", "r²SCAN relaxation, 2 runs (10 atoms, 5 steps): 10 s (7×7×7 k-mesh, spin-polarised) and 20 s (9×9×9 k-mesh) on 16 vCPUs.", "r²SCAN single point with band energies, 2 runs (10 atoms, 9×9×9 k-mesh, spin-polarised): 9 s (bands at 27 k-points) and 12 s (bands at 476 k-points) on 16 vCPUs (AMD EPYC).", "Together these used 33 vCPU-minutes."]}}